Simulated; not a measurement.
{"formula": "Mg3Ru2CuSn3", "space_group": "P-62m", "property": "plasma frequency and Fermi velocity", "method": {"name": "r²SCAN", "program": "The DFT code and BoltzTraP2 26.3.1", "known_error": "In our tests on 28 metals, its plasma frequencies missed the measured ones by 13% in the median and were mostly too high, most of all in the magnets Fe and FeSn, at 1.7 and 2.6 times the measured."}, "notes": ["BoltzTraP2 interpolated the bands from 315 irreducible k-points. The sums over the Fermi surface are at 300 K, without spin–orbit coupling. The plasma frequency is Drude's, unscreened. All electrons are taken to have one mean free path λ, which isn't calculated. Correlations that make electrons heavier are left out."], "values": {"plasma_frequency_eV": 3.37, "rms_fermi_velocity_1e5_m_per_s": 4.24, "resistivity_times_mean_free_path_1e-16_ohm_m2": 20.5, "lowest_plasma_frequency_eV": 3.15, "highest_plasma_frequency_eV": 3.48, "resistivity_times_mean_free_path_along_best_axis_1e-16_ohm_m2": 20.2, "resistivity_times_mean_free_path_along_worst_axis_1e-16_ohm_m2": 21.0}, "structure": {"cell": {"a": 7.394, "c": 3.31}, "sites": [["Mg", "3f", 0.2708, 0, 0], ["Ru", "2c", "1/3", "2/3", 0], ["Cu", "1b", 0, 0, 0.5], ["Sn", "3g", 0.6191, 0, 0.5]], "relaxed_in": "r²SCAN", "starting_structure": "a calculated one from the Alexandria database"}, "ground_state": {"method": "r²SCAN", "program": "dft", "energy_above_hull_meV_per_atom": 93, "magnetic_order": "none"}, "notes_on_the_results": {"notes": ["The plasma frequency is 3.48 eV in the ab plane and 3.15 along c, with a root mean square of 3.37. On their own k-mesh, these sums have 0.42 states per eV and atom at the Fermi level.", "The resistivity times λ is 20.2 × 10⁻¹⁶ Ω m² in the ab plane and 21.0 along c, with a harmonic mean of 20.5."]}, "run_times": {"this_property": ["r²SCAN single point with band energies, 2 runs (9 atoms, 324 k-points): 25 s (bands at 64 k-points) and 28 s (bands at 132 k-points) on 4 vCPUs (AMD EPYC).", "r²SCAN single point with band energies, 3 runs (9 atoms, 324 k-points): from 17 s (bands at 315 k-points) to 23 s (bands at 320 k-points) on 16 vCPUs (AMD EPYC), summing to 62 s.", "BoltzTraP2, band interpolation and Boltzmann transport, 3 runs (9 atoms, 4 bands): from 6 s (64 irreducible k-points) to 8 s (315 irreducible k-points) on 4 vCPUs (AMD EPYC), summing to 20 s.", "Together these used 21 vCPU-minutes."]}}